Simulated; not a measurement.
{"material": "amorphous Al₀.₇Sm₀.₃O₁.₅ on GaN", "family": "amorphous insulators on GaN and silicon carbide", "design": {"channel": "GaN", "host": "Al", "guest": "Sm", "share": 0.3, "nitrogen": 0}, "what": "one periodic stack of amorphous Al₀.₇Sm₀.₃O₁.₅ and GaN(0001), with two interfaces", "formula": "Al35Ga120Sm15H18N120O84", "method": "Quenched from the melt with the learned potential PET-MAD, and partly relaxed in r²SCAN (our DFT code) with the channel's inner planes held. The barriers use this stack's line-up, HSE06 edges for the channel, and dielectric-dependent PBE0 edges for the vibrating glass. The channel is two mirrored halves, whose backs are capped with hydrogen and face each other across a gap.", "check_against_measurements": {"summary": "Barriers for holes were compared with 18 photoemission values from three groups, mostly of simple oxides on GaN. A change of insulator within one group's values was 0.63 eV off, against 1.03 eV for predicting no change, but among the metal oxides alone it was hardly better than predicting no change. Barriers for electrons failed the same check (1.6 eV off, no better than no change), and oxynitrides, the interface's own dipole and the other properties are unchecked.", "properties": {"barrier for holes": {"bar": "missed, with an error in a change of 0.63 eV, where 0.5 was allowed and predicting no change gives 1.03", "least_change_taken_as_resolved": "0.65 eV"}}, "failed": {"barrier for electrons": "an error in a change of 1.63 eV, against a bar of 0.50 and 1.60 for predicting no change"}}, "known_limit": "Against 12 measured cases on GaN and SiC, ten of this method's conduction edges were within about 0.8 eV, as often high as low. MgO's was about 3 eV too low, and that of an oxide of Al and Ti 1.5 eV too high. So a change in the barrier for electrons between insulators was no better than predicting none. Where our DFT code holds a lanthanide's 4f shell in the core, it uses pslibrary's PAW files with an added f projector. That projector was set by agreement with VASP, so a repeat in VASP isn't wholly independent.", "caveats": ["The learned potential treated Sm as Y. DFT has Sm with its 4f shell in the core, so the edges leave out any 4f levels.", "By our own rule, a cell is partly crystallised if its cations' strongest Bragg peak is over half a perfect crystal's. Glassy ones have 0.15 to 0.4 of it, and some lie between.", "The hybrid's gaps of these glasses can miss those of real films by about 2 eV either way. Silica's is 9.9 eV against a measured 8.9 (Afanas'ev and Stesmans, 2000), and MgO's barriers on GaN are 2.3 eV for holes and 0.1 for electrons, against a measured 1.2 and 2.8 (Supardan and colleagues, 2019)."], "against_photoemission": "This very pair wasn't compared. In the check's Al₂O₃ on GaN, the insulator's conduction edge over the channel's valence edge is 0.13 eV above the median of 3 series of measurements (whose values span 0.8 eV), and the barrier for holes is within 0.1 eV of the median of 2 series of measurements (whose values span 0.8 eV). This design may miss by another amount.", "quench_ps": 13.8, "partly_crystallised": false, "strongest_bragg_peak_of_the_cations": 0.186, "barriers_ev": {"electrons": 2.084, "holes": 1.345}, "r2scan_gap_at_one_k_point_ev": 2.427, "largest_force_left_ev_angstrom": 0.176, "structure_from_learned_potential": {"lattice_angstrom": [[9.567, 5.524, 0.0], [-9.567, 5.524, 0.0], [0.0, 0.0, 46.335]], "sites_fractional": [["Ga", 0.9946, 0.4925, 0.6057], ["Ga", 0.1623, 0.8237, 0.6033], ["Ga", 0.9964, 0.9986, 0.6056], ["Ga", 0.1734, 0.3318, 0.6054], ["Ga", 0.3279, 0.6546, 0.6054], ["Ga", 0.3297, 0.1621, 0.6029], ["Ga", 0.5028, 0.496, 0.6016], ["Ga", 0.6631, 0.827, 0.6079], ["Ga", 0.4955, 0.9929, 0.6039], ["Ga", 0.6639, 0.3251, 0.6072], ["Ga", 0.8335, 0.6618, 0.6031], ["Ga", 0.8326, 0.1615, 0.6085], ["N", 0.1628, 0.657, 0.5907], ["N", 0.3279, 0.9938, 0.5908], ["N", 0.1633, 0.1627, 0.5907], ["N", 0.3361, 0.4975, 0.5901], ["N", 0.4965, 0.8242, 0.5925], ["N", 0.5001, 0.3256, 0.5908], ["N", 0.6691, 0.6668, 0.591], ["N", 0.8279, 0.9949, 0.5931], ["N", 0.6666, 0.1594, 0.5924], ["N", 0.8278, 0.492, 0.5911], ["N", 0.9993, 0.8326, 0.5917], ["N", 0.0008, 0.3275, 0.5934], ["Ga", 0.1662, 0.6648, 0.549], ["Ga", 0.3328, 0.9993, 0.5488], ["Ga", 0.166, 0.1665, 0.549], ["Ga", 0.3332, 0.5, 0.5486], ["Ga", 0.5, 0.8316, 0.5499], ["Ga", 0.501, 0.3321, 0.5489], ["Ga", 0.6674, 0.6679, 0.549], ["Ga", 0.832, 0.9996, 0.5504], ["Ga", 0.6675, 0.1662, 0.5501], ["Ga", 0.8323, 0.4983, 0.5493], ["Ga", 0.0001, 0.834, 0.5492], ["Ga", 0.9998, 0.3321, 0.5504], ["N", 0.0, 0.5, 0.5357], ["N", 0.1667, 0.8333, 0.5357], ["N", 0.0, 0.0, 0.5357], ["N", 0.1667, 0.3333, 0.5357], ["N", 0.3333, 0.6667, 0.5357], ["N", 0.3333, 0.1667, 0.5357], ["N", 0.5, 0.5, 0.5357], ["N", 0.6667, 0.8333, 0.5357], ["N", 0.5, 0.0, 0.5357], ["N", 0.6667, 0.3333, 0.5357], ["N", 0.8333, 0.6667, 0.5357], ["N", 0.8333, 0.1667, 0.5357], ["Ga", 0.0, 0.5, 0.4934], ["Ga", 0.1667, 0.8333, 0.4934], ["Ga", 0.0, 0.0, 0.4934], ["Ga", 0.1667, 0.3333, 0.4934], ["Ga", 0.3333, 0.6667, 0.4934], ["Ga", 0.3333, 0.1667, 0.4934], ["Ga", 0.5, 0.5, 0.4934], ["Ga", 0.6667, 0.8333, 0.4934], ["Ga", 0.5, 0.0, 0.4934], ["Ga", 0.6667, 0.3333, 0.4934], ["Ga", 0.8333, 0.6667, 0.4934], ["Ga", 0.8333, 0.1667, 0.4934], ["N", 0.1667, 0.6667, 0.4796], ["N", 0.3333, 1.0, 0.4796], ["N", 0.1667, 0.1667, 0.4796], ["N", 0.3333, 0.5, 0.4796], ["N", 0.5, 0.8333, 0.4796], ["N", 0.5, 0.3333, 0.4796], ["N", 0.6667, 0.6667, 0.4796], ["N", 0.8333, 1.0, 0.4796], ["N", 0.6667, 0.1667, 0.4796], ["N", 0.8333, 0.5, 0.4796], ["N", 0.0, 0.8333, 0.4796], ["N", 1.0, 0.3333, 0.4796], ["Ga", 0.1667, 0.6667, 0.4374], ["Ga", 0.3333, 1.0, 0.4374], ["Ga", 0.1667, 0.1667, 0.4374], ["Ga", 0.3333, 0.5, 0.4374], ["Ga", 0.5, 0.8333, 0.4374], ["Ga", 0.5, 0.3333, 0.4374], ["Ga", 0.6667, 0.6667, 0.4374], ["Ga", 0.8333, 1.0, 0.4374], ["Ga", 0.6667, 0.1667, 0.4374], ["Ga", 0.8333, 0.5, 0.4374], ["Ga", 0.0, 0.8333, 0.4374], ["Ga", 1.0, 0.3333, 0.4374], ["N", 0.0, 0.5, 0.4236], ["N", 0.1667, 0.8333, 0.4236], ["N", 0.0, 0.0, 0.4236], ["N", 0.1667, 0.3333, 0.4236], ["N", 0.3333, 0.6667, 0.4236], ["N", 0.3333, 0.1667, 0.4236], ["N", 0.5, 0.5, 0.4236], ["N", 0.6667, 0.8333, 0.4236], ["N", 0.5, 0.0, 0.4236], ["N", 0.6667, 0.3333, 0.4236], ["N", 0.8333, 0.6667, 0.4236], ["N", 0.8333, 0.1667, 0.4236], ["Ga", 0.0, 0.5, 0.3813], ["Ga", 0.1667, 0.8333, 0.3813], ["Ga", 0.0, 0.0, 0.3813], ["Ga", 0.1667, 0.3333, 0.3813], ["Ga", 0.3333, 0.6667, 0.3813], ["Ga", 0.3333, 0.1667, 0.3813], ["Ga", 0.5, 0.5, 0.3813], ["Ga", 0.6667, 0.8333, 0.3813], ["Ga", 0.5, 0.0, 0.3813], ["Ga", 0.6667, 0.3333, 0.3813], ["Ga", 0.8333, 0.6667, 0.3813], ["Ga", 0.8333, 0.1667, 0.3813], ["N", 0.1667, 0.6667, 0.3675], ["N", 0.3333, 1.0, 0.3675], ["N", 0.1667, 0.1667, 0.3675], ["N", 0.3333, 0.5, 0.3675], ["N", 0.5, 0.8333, 0.3675], ["N", 0.5, 0.3333, 0.3675], ["N", 0.6667, 0.6667, 0.3675], ["N", 0.8333, 1.0, 0.3675], ["N", 0.6667, 0.1667, 0.3675], ["N", 0.8333, 0.5, 0.3675], ["N", 0.0, 0.8333, 0.3675], ["N", 1.0, 0.3333, 0.3675], ["H", 0.3333, 1.0, 0.3455], ["H", 0.1667, 0.1667, 0.3455], ["H", 0.3333, 0.5, 0.3455], ["H", 0.5, 0.8333, 0.3455], ["H", 0.6667, 0.6667, 0.3455], ["H", 0.6667, 0.1667, 0.3455], ["H", 0.8333, 0.5, 0.3455], ["H", 0.0, 0.8333, 0.3455], ["H", 1.0, 0.3333, 0.3455], ["Ga", 0.0033, 0.5028, 0.9992], ["Ga", 0.1736, 0.84, 0.999], ["Ga", 0.0073, 0.0101, 0.9993], ["Ga", 0.1765, 0.342, 0.0018], ["Ga", 0.3387, 0.6689, 0.0017], ["Ga", 0.3386, 0.1694, 0.9983], ["Ga", 0.5061, 0.5038, 0.0015], ["Ga", 0.6756, 0.84, 0.0017], ["Ga", 0.502, 0.0026, 0.0015], ["Ga", 0.6717, 0.3362, 0.9999], ["Ga", 0.8437, 0.6729, 0.9984], ["Ga", 0.838, 0.1736, 0.9989], ["N", 0.1705, 0.6705, 0.0126], ["N", 0.3357, 0.0018, 0.0144], ["N", 0.1745, 0.1733, 0.0136], ["N", 0.3414, 0.5062, 0.0156], ["N", 0.5052, 0.8365, 0.0146], ["N", 0.5044, 0.3354, 0.0136], ["N", 0.6766, 0.6715, 0.0132], ["N", 0.8399, 0.0087, 0.014], ["N", 0.6697, 0.1685, 0.0136], ["N", 0.839, 0.5057, 0.0137], ["N", 0.007, 0.8406, 0.0127], ["N", 0.0064, 0.3396, 0.0138], ["Ga", 0.1666, 0.6671, 0.0556], ["Ga", 0.3331, 0.0002, 0.0561], ["Ga", 0.168, 0.1671, 0.0558], ["Ga", 0.3343, 0.5006, 0.057], ["Ga", 0.5007, 0.8338, 0.0565], ["Ga", 0.5002, 0.3327, 0.0557], ["Ga", 0.6685, 0.6672, 0.0559], ["Ga", 0.8348, 0.002, 0.056], ["Ga", 0.6675, 0.167, 0.0559], ["Ga", 0.8341, 0.5011, 0.0557], ["Ga", 0.0008, 0.8343, 0.0554], ["Ga", 0.0005, 0.3342, 0.0559], ["N", 0.0, 0.5, 0.0699], ["N", 0.1667, 0.8333, 0.0699], ["N", 0.0, 0.0, 0.0699], ["N", 0.1667, 0.3333, 0.0699], ["N", 0.3333, 0.6667, 0.0699], ["N", 0.3333, 0.1667, 0.0699], ["N", 0.5, 0.5, 0.0699], ["N", 0.6667, 0.8333, 0.0699], ["N", 0.5, 0.0, 0.0699], ["N", 0.6667, 0.3333, 0.0699], ["N", 0.8333, 0.6667, 0.0699], ["N", 0.8333, 0.1667, 0.0699], ["Ga", 0.0, 0.5, 0.1121], ["Ga", 0.1667, 0.8333, 0.1121], ["Ga", 0.0, 0.0, 0.1121], ["Ga", 0.1667, 0.3333, 0.1121], ["Ga", 0.3333, 0.6667, 0.1121], ["Ga", 0.3333, 0.1667, 0.1121], ["Ga", 0.5, 0.5, 0.1121], ["Ga", 0.6667, 0.8333, 0.1121], ["Ga", 0.5, 0.0, 0.1121], ["Ga", 0.6667, 0.3333, 0.1121], ["Ga", 0.8333, 0.6667, 0.1121], ["Ga", 0.8333, 0.1667, 0.1121], ["N", 0.1667, 0.6667, 0.1259], ["N", 0.3333, 1.0, 0.1259], ["N", 0.1667, 0.1667, 0.1259], ["N", 0.3333, 0.5, 0.1259], ["N", 0.5, 0.8333, 0.1259], ["N", 0.5, 0.3333, 0.1259], ["N", 0.6667, 0.6667, 0.1259], ["N", 0.8333, 1.0, 0.1259], ["N", 0.6667, 0.1667, 0.1259], ["N", 0.8333, 0.5, 0.1259], ["N", 0.0, 0.8333, 0.1259], ["N", 1.0, 0.3333, 0.1259], ["Ga", 0.1667, 0.6667, 0.1682], ["Ga", 0.3333, 1.0, 0.1682], ["Ga", 0.1667, 0.1667, 0.1682], ["Ga", 0.3333, 0.5, 0.1682], ["Ga", 0.5, 0.8333, 0.1682], ["Ga", 0.5, 0.3333, 0.1682], ["Ga", 0.6667, 0.6667, 0.1682], ["Ga", 0.8333, 1.0, 0.1682], ["Ga", 0.6667, 0.1667, 0.1682], ["Ga", 0.8333, 0.5, 0.1682], ["Ga", 0.0, 0.8333, 0.1682], ["Ga", 1.0, 0.3333, 0.1682], ["N", 0.0, 0.5, 0.182], ["N", 0.1667, 0.8333, 0.182], ["N", 0.0, 0.0, 0.182], ["N", 0.1667, 0.3333, 0.182], ["N", 0.3333, 0.6667, 0.182], ["N", 0.3333, 0.1667, 0.182], ["N", 0.5, 0.5, 0.182], ["N", 0.6667, 0.8333, 0.182], ["N", 0.5, 0.0, 0.182], ["N", 0.6667, 0.3333, 0.182], ["N", 0.8333, 0.6667, 0.182], ["N", 0.8333, 0.1667, 0.182], ["Ga", 0.0, 0.5, 0.2242], ["Ga", 0.1667, 0.8333, 0.2242], ["Ga", 0.0, 0.0, 0.2242], ["Ga", 0.1667, 0.3333, 0.2242], ["Ga", 0.3333, 0.6667, 0.2242], ["Ga", 0.3333, 0.1667, 0.2242], ["Ga", 0.5, 0.5, 0.2242], ["Ga", 0.6667, 0.8333, 0.2242], ["Ga", 0.5, 0.0, 0.2242], ["Ga", 0.6667, 0.3333, 0.2242], ["Ga", 0.8333, 0.6667, 0.2242], ["Ga", 0.8333, 0.1667, 0.2242], ["N", 0.1667, 0.6667, 0.238], ["N", 0.3333, 1.0, 0.238], ["N", 0.1667, 0.1667, 0.238], ["N", 0.3333, 0.5, 0.238], ["N", 0.5, 0.8333, 0.238], ["N", 0.5, 0.3333, 0.238], ["N", 0.6667, 0.6667, 0.238], ["N", 0.8333, 1.0, 0.238], ["N", 0.6667, 0.1667, 0.238], ["N", 0.8333, 0.5, 0.238], ["N", 0.0, 0.8333, 0.238], ["N", 1.0, 0.3333, 0.238], ["H", 0.3333, 1.0, 0.26], ["H", 0.1667, 0.1667, 0.26], ["H", 0.3333, 0.5, 0.26], ["H", 0.5, 0.8333, 0.26], ["H", 0.6667, 0.6667, 0.26], ["H", 0.6667, 0.1667, 0.26], ["H", 0.8333, 0.5, 0.26], ["H", 0.0, 0.8333, 0.26], ["H", 1.0, 0.3333, 0.26], ["O", 0.6321, 0.8711, 0.8541], ["O", 0.2053, 0.3776, 0.9623], ["O", 0.3383, 0.8174, 0.8723], ["O", 0.3948, 0.0236, 0.9076], ["O", 0.5585, 0.9626, 0.7402], ["O", 0.3345, 0.3648, 0.85], ["O", 0.2248, 0.804, 0.7345], ["Al", 0.5104, 0.5662, 0.715], ["Al", 0.2358, 0.6669, 0.8492], ["O", 0.6446, 0.6153, 0.7466], ["Al", 0.512, 0.8344, 0.9504], ["O", 0.9517, 0.3366, 0.9094], ["Al", 0.0241, 0.68, 0.9436], ["O", 0.8247, 0.3176, 0.8633], ["O", 0.1895, 0.5668, 0.7032], ["O", 0.8387, 0.1648, 0.6497], ["Al", 0.4354, 0.5262, 0.8308], ["O", 0.1267, 0.1576, 0.6891], ["O", 0.5092, 0.0211, 0.8427], ["Sm", 0.8616, 0.4116, 0.8219], ["Al", 0.5124, 0.1496, 0.8191], ["Al", 0.0515, 0.9104, 0.8246], ["Al", 0.2241, 0.4802, 0.671], ["Al", 0.3887, 0.3612, 0.6608], ["O", 0.6591, 0.7973, 0.648], ["Sm", 0.6278, 0.9303, 0.6903], ["O", 0.6301, 0.3146, 0.8301], ["Sm", 0.3613, 0.9071, 0.7708], ["O", 0.3593, 0.4996, 0.9085], ["O", 0.0035, 0.7084, 0.6948], ["O", 0.6555, 0.2854, 0.6462], ["O", 0.3904, 0.8485, 0.6905], ["O", 0.8584, 0.0288, 0.7037], ["O", 0.1447, 0.7793, 0.6433], ["Al", 0.3314, 0.3452, 0.8901], ["Sm", 0.8429, 0.8693, 0.9315], ["Al", 0.8435, 0.3541, 0.9416], ["Sm", 0.7961, 0.9946, 0.8179], ["Al", 0.2001, 0.0948, 0.7736], ["O", 0.5081, 0.7254, 0.7142], ["O", 0.1778, 0.835, 0.9566], ["O", 0.161, 0.2057, 0.8951], ["Sm", 0.7027, 0.1912, 0.7477], ["O", 0.603, 0.5926, 0.8447], ["O", 0.2281, 0.9796, 0.6855], ["Al", 0.0119, 0.273, 0.7708], ["Al", 0.3265, 0.7245, 0.7204], ["O", 0.6564, 0.1007, 0.8941], ["Al", 0.0135, 0.4238, 0.7091], ["O", 0.8733, 0.6891, 0.957], ["O", 0.7787, 0.4148, 0.9098], ["O", 0.9501, 0.3157, 0.7395], ["O", 0.4697, 0.9625, 0.9616], ["Al", 0.3098, 0.9322, 0.8482], ["Sm", 0.4704, 0.1204, 0.6761], ["Al", 0.9315, 0.9962, 0.7369], ["O", 0.2358, 0.3639, 0.6431], ["O", 0.5207, 0.128, 0.7827], ["O", 0.6707, 0.8533, 0.962], ["O", 0.5743, 0.8856, 0.7996], ["Sm", 0.0404, 0.219, 0.9356], ["O", 0.0231, 0.6576, 0.9054], ["O", 0.7782, 0.5493, 0.8016], ["O", 0.8669, 0.4328, 0.6962], ["Al", 0.2691, 0.205, 0.8311], ["O", 0.9988, 0.0302, 0.9604], ["Al", 0.4903, 0.9473, 0.8939], ["O", 0.4488, 0.9582, 0.6423], ["O", 0.444, 0.2912, 0.6901], ["O", 0.3796, 0.6394, 0.8441], ["Al", 0.3078, 0.8012, 0.6573], ["O", 0.0784, 0.1506, 0.7569], ["Al", 0.7983, 0.3003, 0.6676], ["O", 0.3701, 0.6696, 0.9613], ["O", 0.3507, 0.6856, 0.7584], ["Sm", 0.8076, 0.5873, 0.7222], ["Al", 0.7715, 0.6428, 0.832], ["Al", 0.9373, 0.4721, 0.8862], ["O", 0.8611, 0.2201, 0.9602], ["O", 0.4587, 0.553, 0.7941], ["O", 0.1226, 0.8435, 0.8507], ["O", 0.9909, 0.8786, 0.7312], ["O", 0.9049, 0.1236, 0.8555], ["O", 0.2898, 0.0837, 0.7439], ["Al", 0.9782, 0.6447, 0.6598], ["Al", 0.3561, 0.5137, 0.9466], ["O", 0.3418, 0.1393, 0.9602], ["Sm", 0.6028, 0.2564, 0.8789], ["O", 0.86, 0.2247, 0.7932], ["O", 0.8685, 0.8267, 0.8239], ["O", 0.6719, 0.156, 0.694], ["O", 0.6608, 0.6015, 0.6926], ["Al", 0.675, 0.6482, 0.6567], ["O", 0.8846, 0.0602, 0.9063], ["O", 0.322, 0.1738, 0.6433], ["O", 0.1509, 0.9442, 0.7935], ["O", 0.6981, 0.3508, 0.961], ["O", 0.4875, 0.3478, 0.8985], ["O", 0.5146, 0.8264, 0.9134], ["O", 0.0445, 0.3337, 0.6811], ["O", 0.5331, 0.494, 0.6409], ["O", 0.9923, 0.5167, 0.9582], ["Al", 0.9922, 0.7533, 0.8781], ["O", 0.864, 0.606, 0.8586], ["O", 0.3157, 0.2431, 0.7948], ["O", 0.9723, 0.8936, 0.8894], ["O", 0.3561, 0.1119, 0.8404], ["O", 0.4973, 0.5039, 0.9617], ["O", 0.6915, 0.3846, 0.747], ["O", 0.2936, 0.6385, 0.6461], ["Al", 0.342, 0.9995, 0.944], ["Sm", 0.553, 0.693, 0.8836], ["Al", 0.1637, 0.0631, 0.664], ["Al", 0.3183, 0.5184, 0.7704], ["Al", 0.1282, 0.8644, 0.7146], ["Sm", 0.2824, 0.2503, 0.721], ["O", 0.0095, 0.0285, 0.6453], ["O", 0.8364, 0.6632, 0.6439], ["Al", 0.4893, 0.8466, 0.8328], ["Sm", 0.6425, 0.4828, 0.9323], ["O", 0.1562, 0.4156, 0.7849], ["O", 0.8137, 0.9561, 0.7657], ["Sm", 0.5985, 0.7919, 0.7606], ["O", 0.9552, 0.4847, 0.6447], ["O", 0.3811, 0.4496, 0.7428], ["O", 0.3051, 0.8042, 0.8198], ["O", 0.0959, 0.0768, 0.8394], ["Al", 0.8353, 0.1751, 0.8849], ["Al", 0.0095, 0.0669, 0.8765], ["O", 0.6951, 0.6759, 0.9105], ["Al", 0.9694, 0.1455, 0.6742], ["O", 0.3667, 0.4698, 0.6876], ["O", 0.0667, 0.5376, 0.8554], ["Sm", 0.5766, 0.4332, 0.7779]]}, "structure_after_r2scan": {"lattice_angstrom": [[9.567, 5.524, 0.0], [-9.567, 5.524, 0.0], [0.0, 0.0, 46.335]], "sites_fractional": [["Ga", 0.9926, 0.4913, 0.6058], ["Ga", 0.1598, 0.8224, 0.6036], ["Ga", 0.9934, 0.9962, 0.6053], ["Ga", 0.1698, 0.3298, 0.6052], ["Ga", 0.3258, 0.6531, 0.6053], ["Ga", 0.3272, 0.1606, 0.6034], ["Ga", 0.4997, 0.4934, 0.6018], ["Ga", 0.661, 0.8245, 0.6073], ["Ga", 0.4937, 0.9906, 0.6043], ["Ga", 0.662, 0.3232, 0.6077], ["Ga", 0.8301, 0.6591, 0.6031], ["Ga", 0.8296, 0.1591, 0.6083], ["N", 0.1612, 0.6565, 0.5908], ["N", 0.3262, 0.9925, 0.5912], ["N", 0.1611, 0.161, 0.5907], ["N", 0.3337, 0.4958, 0.5901], ["N", 0.4947, 0.8224, 0.5922], ["N", 0.4979, 0.3235, 0.591], ["N", 0.6661, 0.6638, 0.5907], ["N", 0.8256, 0.993, 0.5927], ["N", 0.664, 0.1575, 0.5924], ["N", 0.8255, 0.4899, 0.5911], ["N", 0.9967, 0.8301, 0.5916], ["N", 0.998, 0.326, 0.5932], ["Ga", 0.166, 0.6648, 0.5492], ["Ga", 0.3326, 0.9992, 0.5491], ["Ga", 0.1658, 0.1663, 0.5491], ["Ga", 0.333, 0.5, 0.5487], ["Ga", 0.4997, 0.8314, 0.5499], ["Ga", 0.5008, 0.3317, 0.5492], ["Ga", 0.667, 0.6675, 0.549], ["Ga", 0.8318, 0.9995, 0.5503], ["Ga", 0.6671, 0.1661, 0.5502], ["Ga", 0.832, 0.498, 0.5494], ["Ga", 0.9999, 0.8337, 0.5493], ["Ga", 0.9995, 0.3321, 0.5504], ["N", 0.0, 0.5, 0.5357], ["N", 0.1667, 0.8333, 0.5357], ["N", 0.0, 0.0, 0.5357], ["N", 0.1667, 0.3333, 0.5357], ["N", 0.3333, 0.6667, 0.5357], ["N", 0.3333, 0.1667, 0.5357], ["N", 0.5, 0.5, 0.5357], ["N", 0.6667, 0.8333, 0.5357], ["N", 0.5, 0.0, 0.5357], ["N", 0.6667, 0.3333, 0.5357], ["N", 0.8333, 0.6667, 0.5357], ["N", 0.8333, 0.1667, 0.5357], ["Ga", 0.0, 0.5, 0.4934], ["Ga", 0.1667, 0.8333, 0.4934], ["Ga", 0.0, 0.0, 0.4934], ["Ga", 0.1667, 0.3333, 0.4934], ["Ga", 0.3333, 0.6667, 0.4934], ["Ga", 0.3333, 0.1667, 0.4934], ["Ga", 0.5, 0.5, 0.4934], ["Ga", 0.6667, 0.8333, 0.4934], ["Ga", 0.5, 0.0, 0.4934], ["Ga", 0.6667, 0.3333, 0.4934], ["Ga", 0.8333, 0.6667, 0.4934], ["Ga", 0.8333, 0.1667, 0.4934], ["N", 0.1667, 0.6667, 0.4796], ["N", 0.3333, 1.0, 0.4796], ["N", 0.1667, 0.1667, 0.4796], ["N", 0.3333, 0.5, 0.4796], ["N", 0.5, 0.8333, 0.4796], ["N", 0.5, 0.3333, 0.4796], ["N", 0.6667, 0.6667, 0.4796], ["N", 0.8333, 1.0, 0.4796], ["N", 0.6667, 0.1667, 0.4796], ["N", 0.8333, 0.5, 0.4796], ["N", 0.0, 0.8333, 0.4796], ["N", 1.0, 0.3333, 0.4796], ["Ga", 0.1667, 0.6667, 0.4374], ["Ga", 0.3333, 1.0, 0.4374], ["Ga", 0.1667, 0.1667, 0.4374], ["Ga", 0.3333, 0.5, 0.4374], ["Ga", 0.5, 0.8333, 0.4374], ["Ga", 0.5, 0.3333, 0.4374], ["Ga", 0.6667, 0.6667, 0.4374], ["Ga", 0.8333, 1.0, 0.4374], ["Ga", 0.6667, 0.1667, 0.4374], ["Ga", 0.8333, 0.5, 0.4374], ["Ga", 0.0, 0.8333, 0.4374], ["Ga", 1.0, 0.3333, 0.4374], ["N", 0.0, 0.5, 0.4236], ["N", 0.1667, 0.8333, 0.4236], ["N", 0.0, 0.0, 0.4236], ["N", 0.1667, 0.3333, 0.4236], ["N", 0.3333, 0.6667, 0.4236], ["N", 0.3333, 0.1667, 0.4236], ["N", 0.5, 0.5, 0.4236], ["N", 0.6667, 0.8333, 0.4236], ["N", 0.5, 0.0, 0.4236], ["N", 0.6667, 0.3333, 0.4236], ["N", 0.8333, 0.6667, 0.4236], ["N", 0.8333, 0.1667, 0.4236], ["Ga", 0.0, 0.5, 0.3813], ["Ga", 0.1667, 0.8333, 0.3813], ["Ga", 0.0, 0.0, 0.3813], ["Ga", 0.1667, 0.3333, 0.3813], ["Ga", 0.3333, 0.6667, 0.3813], ["Ga", 0.3333, 0.1667, 0.3813], ["Ga", 0.5, 0.5, 0.3813], ["Ga", 0.6667, 0.8333, 0.3813], ["Ga", 0.5, 0.0, 0.3813], ["Ga", 0.6667, 0.3333, 0.3813], ["Ga", 0.8333, 0.6667, 0.3813], ["Ga", 0.8333, 0.1667, 0.3813], ["N", 0.1667, 0.6667, 0.3675], ["N", 0.3333, 1.0, 0.3675], ["N", 0.1667, 0.1667, 0.3675], ["N", 0.3333, 0.5, 0.3675], ["N", 0.5, 0.8333, 0.3675], ["N", 0.5, 0.3333, 0.3675], ["N", 0.6667, 0.6667, 0.3675], ["N", 0.8333, 1.0, 0.3675], ["N", 0.6667, 0.1667, 0.3675], ["N", 0.8333, 0.5, 0.3675], ["N", 0.0, 0.8333, 0.3675], ["N", 1.0, 0.3333, 0.3675], ["H", 0.3333, 1.0, 0.3455], ["H", 0.1667, 0.1667, 0.3455], ["H", 0.3333, 0.5, 0.3455], ["H", 0.5, 0.8333, 0.3455], ["H", 0.6667, 0.6667, 0.3455], ["H", 0.6667, 0.1667, 0.3455], ["H", 0.8333, 0.5, 0.3455], ["H", 0.0, 0.8333, 0.3455], ["H", 1.0, 0.3333, 0.3455], ["Ga", 0.0017, 0.5044, 0.9994], ["Ga", 0.1717, 0.8423, 0.999], ["Ga", 0.0056, 0.0111, 0.9996], ["Ga", 0.1742, 0.346, 0.0036], ["Ga", 0.3374, 0.6734, 0.0017], ["Ga", 0.3368, 0.172, 0.998], ["Ga", 0.503, 0.5071, 0.0025], ["Ga", 0.6715, 0.8432, 0.0026], ["Ga", 0.4994, 0.0058, 0.0004], ["Ga", 0.6719, 0.3373, 0.0006], ["Ga", 0.8418, 0.675, 0.9994], ["Ga", 0.8371, 0.175, 0.9989], ["N", 0.1689, 0.673, 0.0127], ["N", 0.3343, 0.0048, 0.014], ["N", 0.1737, 0.1761, 0.0137], ["N", 0.3407, 0.5116, 0.0165], ["N", 0.5016, 0.8407, 0.0149], ["N", 0.5035, 0.338, 0.0133], ["N", 0.6747, 0.6747, 0.0136], ["N", 0.8391, 0.0106, 0.0143], ["N", 0.6677, 0.1682, 0.0137], ["N", 0.8378, 0.5076, 0.0143], ["N", 0.0062, 0.8426, 0.0132], ["N", 0.0031, 0.3413, 0.0146], ["Ga", 0.1664, 0.6673, 0.0555], ["Ga", 0.3332, 0.0005, 0.0559], ["Ga", 0.1679, 0.1672, 0.0557], ["Ga", 0.3343, 0.5016, 0.0575], ["Ga", 0.5, 0.8345, 0.0565], ["Ga", 0.4999, 0.3328, 0.0556], ["Ga", 0.6686, 0.6677, 0.056], ["Ga", 0.835, 0.0025, 0.056], ["Ga", 0.6669, 0.1664, 0.0558], ["Ga", 0.834, 0.5012, 0.0559], ["Ga", 0.0009, 0.8346, 0.0555], ["Ga", 0.9995, 0.3342, 0.0562], ["N", 0.0, 0.5, 0.0699], ["N", 0.1667, 0.8333, 0.0699], ["N", 0.0, 0.0, 0.0699], ["N", 0.1667, 0.3333, 0.0699], ["N", 0.3333, 0.6667, 0.0699], ["N", 0.3333, 0.1667, 0.0699], ["N", 0.5, 0.5, 0.0699], ["N", 0.6667, 0.8333, 0.0699], ["N", 0.5, 0.0, 0.0699], ["N", 0.6667, 0.3333, 0.0699], ["N", 0.8333, 0.6667, 0.0699], ["N", 0.8333, 0.1667, 0.0699], ["Ga", 0.0, 0.5, 0.1121], ["Ga", 0.1667, 0.8333, 0.1121], ["Ga", 0.0, 0.0, 0.1121], ["Ga", 0.1667, 0.3333, 0.1121], ["Ga", 0.3333, 0.6667, 0.1121], ["Ga", 0.3333, 0.1667, 0.1121], ["Ga", 0.5, 0.5, 0.1121], ["Ga", 0.6667, 0.8333, 0.1121], ["Ga", 0.5, 0.0, 0.1121], ["Ga", 0.6667, 0.3333, 0.1121], ["Ga", 0.8333, 0.6667, 0.1121], ["Ga", 0.8333, 0.1667, 0.1121], ["N", 0.1667, 0.6667, 0.1259], ["N", 0.3333, 1.0, 0.1259], ["N", 0.1667, 0.1667, 0.1259], ["N", 0.3333, 0.5, 0.1259], ["N", 0.5, 0.8333, 0.1259], ["N", 0.5, 0.3333, 0.1259], ["N", 0.6667, 0.6667, 0.1259], ["N", 0.8333, 1.0, 0.1259], ["N", 0.6667, 0.1667, 0.1259], ["N", 0.8333, 0.5, 0.1259], ["N", 0.0, 0.8333, 0.1259], ["N", 1.0, 0.3333, 0.1259], ["Ga", 0.1667, 0.6667, 0.1682], ["Ga", 0.3333, 1.0, 0.1682], ["Ga", 0.1667, 0.1667, 0.1682], ["Ga", 0.3333, 0.5, 0.1682], ["Ga", 0.5, 0.8333, 0.1682], ["Ga", 0.5, 0.3333, 0.1682], ["Ga", 0.6667, 0.6667, 0.1682], ["Ga", 0.8333, 1.0, 0.1682], ["Ga", 0.6667, 0.1667, 0.1682], ["Ga", 0.8333, 0.5, 0.1682], ["Ga", 0.0, 0.8333, 0.1682], ["Ga", 1.0, 0.3333, 0.1682], ["N", 0.0, 0.5, 0.182], ["N", 0.1667, 0.8333, 0.182], ["N", 0.0, 0.0, 0.182], ["N", 0.1667, 0.3333, 0.182], ["N", 0.3333, 0.6667, 0.182], ["N", 0.3333, 0.1667, 0.182], ["N", 0.5, 0.5, 0.182], ["N", 0.6667, 0.8333, 0.182], ["N", 0.5, 0.0, 0.182], ["N", 0.6667, 0.3333, 0.182], ["N", 0.8333, 0.6667, 0.182], ["N", 0.8333, 0.1667, 0.182], ["Ga", 0.0, 0.5, 0.2242], ["Ga", 0.1667, 0.8333, 0.2242], ["Ga", 0.0, 0.0, 0.2242], ["Ga", 0.1667, 0.3333, 0.2242], ["Ga", 0.3333, 0.6667, 0.2242], ["Ga", 0.3333, 0.1667, 0.2242], ["Ga", 0.5, 0.5, 0.2242], ["Ga", 0.6667, 0.8333, 0.2242], ["Ga", 0.5, 0.0, 0.2242], ["Ga", 0.6667, 0.3333, 0.2242], ["Ga", 0.8333, 0.6667, 0.2242], ["Ga", 0.8333, 0.1667, 0.2242], ["N", 0.1667, 0.6667, 0.238], ["N", 0.3333, 1.0, 0.238], ["N", 0.1667, 0.1667, 0.238], ["N", 0.3333, 0.5, 0.238], ["N", 0.5, 0.8333, 0.238], ["N", 0.5, 0.3333, 0.238], ["N", 0.6667, 0.6667, 0.238], ["N", 0.8333, 1.0, 0.238], ["N", 0.6667, 0.1667, 0.238], ["N", 0.8333, 0.5, 0.238], ["N", 0.0, 0.8333, 0.238], ["N", 1.0, 0.3333, 0.238], ["H", 0.3333, 1.0, 0.26], ["H", 0.1667, 0.1667, 0.26], ["H", 0.3333, 0.5, 0.26], ["H", 0.5, 0.8333, 0.26], ["H", 0.6667, 0.6667, 0.26], ["H", 0.6667, 0.1667, 0.26], ["H", 0.8333, 0.5, 0.26], ["H", 0.0, 0.8333, 0.26], ["H", 1.0, 0.3333, 0.26], ["O", 0.6114, 0.872, 0.8583], ["O", 0.1996, 0.3945, 0.9653], ["O", 0.3442, 0.8176, 0.874], ["O", 0.3578, 0.0254, 0.9044], ["O", 0.5283, 0.947, 0.7409], ["O", 0.3286, 0.3724, 0.8511], ["O", 0.1996, 0.7915, 0.7337], ["Al", 0.4931, 0.5584, 0.7151], ["Al", 0.229, 0.6791, 0.8494], ["O", 0.6175, 0.5915, 0.7468], ["Al", 0.5077, 0.846, 0.9489], ["O", 0.9556, 0.3481, 0.9097], ["Al", 0.0169, 0.6833, 0.9445], ["O", 0.8228, 0.3251, 0.8639], ["O", 0.1802, 0.5649, 0.7021], ["O", 0.8316, 0.1577, 0.6492], ["Al", 0.4216, 0.5278, 0.8293], ["O", 0.1209, 0.1618, 0.6875], ["O", 0.5069, 0.0257, 0.8487], ["Sm", 0.8702, 0.4137, 0.8205], ["Al", 0.4969, 0.1395, 0.8227], ["Al", 0.056, 0.9101, 0.828], ["Al", 0.2144, 0.4761, 0.6708], ["Al", 0.3808, 0.3586, 0.6611], ["O", 0.6546, 0.7917, 0.6471], ["Sm", 0.6198, 0.9179, 0.6881], ["O", 0.6218, 0.3124, 0.8291], ["Sm", 0.3303, 0.8984, 0.773], ["O", 0.3348, 0.4912, 0.9107], ["O", 0.9871, 0.7049, 0.6939], ["O", 0.6533, 0.282, 0.6464], ["O", 0.3761, 0.8468, 0.6907], ["O", 0.855, 0.0274, 0.7035], ["O", 0.1397, 0.7791, 0.6436], ["Al", 0.3221, 0.347, 0.8905], ["Sm", 0.8256, 0.8754, 0.9315], ["Al", 0.8454, 0.3567, 0.9417], ["Sm", 0.7962, 0.9956, 0.8175], ["Al", 0.1909, 0.093, 0.7765], ["O", 0.4903, 0.7175, 0.7143], ["O", 0.1711, 0.8397, 0.957], ["O", 0.1592, 0.2006, 0.8944], ["Sm", 0.6908, 0.1687, 0.7506], ["O", 0.5962, 0.5931, 0.8406], ["O", 0.2135, 0.9814, 0.6877], ["Al", 0.0054, 0.2687, 0.7712], ["Al", 0.3132, 0.7238, 0.7209], ["O", 0.6617, 0.1121, 0.897], ["Al", 0.0064, 0.4213, 0.7091], ["O", 0.8657, 0.6886, 0.9585], ["O", 0.7788, 0.4194, 0.9109], ["O", 0.9517, 0.3151, 0.7396], ["O", 0.4624, 0.9718, 0.9598], ["Al", 0.3076, 0.9602, 0.8687], ["Sm", 0.4624, 0.1126, 0.6782], ["Al", 0.9199, 0.9928, 0.7372], ["O", 0.2275, 0.3601, 0.6429], ["O", 0.507, 0.119, 0.7864], ["O", 0.6614, 0.8651, 0.9638], ["O", 0.5726, 0.8859, 0.8025], ["Sm", 0.0526, 0.2273, 0.9359], ["O", 0.016, 0.6641, 0.9067], ["O", 0.7833, 0.5521, 0.8015], ["O", 0.8586, 0.4277, 0.6963], ["Al", 0.264, 0.2071, 0.8343], ["O", 0.9989, 0.0297, 0.9608], ["Al", 0.5427, 0.9447, 0.8843], ["O", 0.4468, 0.9491, 0.6424], ["O", 0.4417, 0.2944, 0.6905], ["O", 0.3691, 0.6384, 0.8443], ["Al", 0.3004, 0.7946, 0.6572], ["O", 0.0663, 0.1424, 0.7594], ["Al", 0.7928, 0.2933, 0.6685], ["O", 0.3664, 0.6827, 0.9609], ["O", 0.3257, 0.6774, 0.7587], ["Sm", 0.7938, 0.5769, 0.7244], ["Al", 0.7702, 0.6417, 0.8316], ["Al", 0.9341, 0.482, 0.8864], ["O", 0.864, 0.2234, 0.9605], ["O", 0.44, 0.5496, 0.7928], ["O", 0.1274, 0.8513, 0.8563], ["O", 0.978, 0.8745, 0.7323], ["O", 0.9006, 0.1315, 0.856], ["O", 0.2852, 0.0809, 0.7479], ["Al", 0.9703, 0.6409, 0.6596], ["Al", 0.3472, 0.5229, 0.9481], ["O", 0.3379, 0.1465, 0.9595], ["Sm", 0.5972, 0.2633, 0.879], ["O", 0.8522, 0.2148, 0.7932], ["O", 0.8721, 0.8259, 0.8258], ["O", 0.6709, 0.1499, 0.6942], ["O", 0.6498, 0.603, 0.693], ["Al", 0.6683, 0.6423, 0.657], ["O", 0.8843, 0.0725, 0.9063], ["O", 0.315, 0.1703, 0.6437], ["O", 0.1444, 0.9415, 0.7959], ["O", 0.6978, 0.3446, 0.962], ["O", 0.4845, 0.3667, 0.8988], ["O", 0.5369, 0.8346, 0.9129], ["O", 0.0317, 0.3306, 0.6804], ["O", 0.5265, 0.4894, 0.6409], ["O", 0.9894, 0.5217, 0.959], ["Al", 0.9781, 0.7551, 0.8799], ["O", 0.8562, 0.6069, 0.86], ["O", 0.3074, 0.2394, 0.7979], ["O", 0.9605, 0.8983, 0.8891], ["O", 0.3547, 0.122, 0.847], ["O", 0.4888, 0.5149, 0.963], ["O", 0.6819, 0.3685, 0.7494], ["O", 0.2882, 0.6347, 0.6457], ["Al", 0.33, 0.0033, 0.9422], ["Sm", 0.5355, 0.6661, 0.884], ["Al", 0.1545, 0.0609, 0.6639], ["Al", 0.2949, 0.5128, 0.7706], ["Al", 0.1075, 0.8542, 0.7141], ["Sm", 0.2716, 0.2408, 0.7221], ["O", 0.001, 0.021, 0.6448], ["O", 0.8282, 0.657, 0.6436], ["Al", 0.4692, 0.8419, 0.8332], ["Sm", 0.639, 0.4833, 0.9352], ["O", 0.139, 0.4109, 0.788], ["O", 0.7959, 0.9584, 0.764], ["Sm", 0.5768, 0.7764, 0.7621], ["O", 0.9543, 0.4851, 0.6445], ["O", 0.3493, 0.4462, 0.7418], ["O", 0.2964, 0.7943, 0.8188], ["O", 0.0898, 0.0771, 0.8404], ["Al", 0.8406, 0.1917, 0.8858], ["Al", 0.0018, 0.0702, 0.8764], ["O", 0.7004, 0.6725, 0.9093], ["Al", 0.9614, 0.1435, 0.674], ["O", 0.3578, 0.4675, 0.6869], ["O", 0.0623, 0.5458, 0.8562], ["Sm", 0.5645, 0.4106, 0.7821]]}, "definitions": "The barrier for holes is the channel's valence edge less the insulator's, and that for electrons is the insulator's conduction edge less the channel's. By our own rule, the glass's valence edge passes over one filled level for every 20 anions, which in oxides usually puts it 0.2 to 0.7 eV under the highest, and with nitrogen can put it further. Its conduction edge passes over up to as many empty levels that are spread over fewer than ten atoms.", "run_times": ["r²SCAN and HSE06 on the channel's crystal in our DFT code (4 atoms): 11 s on 16 vCPUs (Intel Xeon).", "melt, quench and vibrations of the glass with PET-MAD, 6 runs (115 atoms): 1,391 to 3,081 s each on 4 vCPUs (AMD EPYC, Intel Xeon).", "r²SCAN relaxation of the glass in our DFT code, 6 runs (115 atoms): 122 to 533 s each on 16 vCPUs (AMD EPYC, Intel Xeon).", "levels of the glass in our DFT code, once with HSE06 and twice with dielectric-dependent PBE0, 6 runs (115 atoms): 347 to 653 s each on 16 vCPUs (Intel Xeon).", "melt and quench of the insulator on the channel with PET-MAD, 10 runs (302 atoms): 640 to 1,738 s each on 16 vCPUs (AMD EPYC, Intel Xeon).", "r²SCAN relaxation of the stack in our DFT code, 10 runs (392 atoms): 414 to 1,351 s each on 16 vCPUs (Intel Xeon)."]}